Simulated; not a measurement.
{"fragment": "CO", "formula": "CO", "face": "NiAl(110)", "about": "Part of a network of reactions for the thermal atomic layer deposition of NiAl on itself. The slab was cut from the crystal at rev-vdW-DF2's lattice (a = 2.881 Å), and is 6.2 Å thick, with its lowest 50% of atoms held and Al and Ni outermost. In rev-vdW-DF2 it had the lowest surface energy of 8 endings of 5 low-index faces that aren't polar, each in its smallest cell, at chemical potentials midway between those of the film's equilibria with its two neighbouring solids. In rev-vdW-DF2's tests of this slab with Cl, CO and an adatom, a finer k-mesh than the energies' moved an energy of adsorption by up to 0.02 eV (1.2%), a wider cell (where the site was the same) by 0.01 eV (1.1%), and more held layers by 0.04 eV (2.9%), where the percentages are of those energies' mean size.", "method": "Plane-wave PAW DFT. rev-vdW-DF2 made the structures and vibrations, from starts that learned potentials proposed, and r²SCAN+rVV10, optB88-vdW and RPBE are single points on those structures. optB88-vdW is close kin to rev-vdW-DF2, so their agreement shows little, and RPBE has no dispersion, so it binds large fragments too weakly. A star marks what is adsorbed. Each fragment is alone in its cell on a clean face, where a film that grows is crowded and rough. Energies are electronic, with no zero-point energy unless they say so. The slab is Al32Ni32, with its lowest 32 atoms held, in a cell of 0.94 nm² by 22.5 Å, with a dipole correction. Its k-mesh is 2×2 shifted for structures and 3×3 for energies, which are extrapolated from a Gaussian smearing of 0.2 eV. Each energy had a search for lower electronic states. rev-vdW-DF2's also tested for a magnet, and the other methods have spin only where it found one. Free molecules and solids were relaxed in rev-vdW-DF2 too, in cells and meshes of their own, and each method has one cutoff for them and the slab. Atoms count as bonded within 1.22 times the sum of their covalent radii plus 0.1 Å, and hollows of different stacking aren't told apart. Wavenumbers are with the slab held still, so by the reduced mass the stretch of a bond to one of its atoms is too low, by up to about half where that atom is much the lighter.", "search": "The learned potential PET-MAD relaxed 40 starts, which were made by docking it at random sites. It then tried 16 changes to the lowest. Another learned potential relaxed 48 more starts. DFT relaxed 3 of the proposed structures.", "known_errors": ["Against 9 binding energies of H, O and small molecules on Ru, Rh and Ir, derived from measurements, the mean absolute error was 0.33 eV (29% of the mean size) in rev-vdW-DF2, 0.49 (43%) in r²SCAN+rVV10, 0.33 (29%) in optB88-vdW and 0.29 (25%) in RPBE. In rev-vdW-DF2, all of them were too strong. RPBE's error is mostly that of NH₃ and two alkanes, which it binds too weakly or not at all. In rev-vdW-DF2, 7 differences between them of over 0.2 eV (0.61 on average) were 25% off, and 100% had the right sign. So rev-vdW-DF2 missed our pass mark (0.2 eV and 25%, with differences under 50% off and 85% right in sign). Trends between faces are barely tested. No measured case had a halogen, a precursor or a large ligand, or was on Mo or a compound.", "A random 75 early fragments were searched again, about three times as hard and from another seed. In rev-vdW-DF2 that found a state over 0.1 eV lower (3% of a mean formation energy) in 6 of them, by at most 0.8 eV. The larger ones among them had had about 50 to 65 starts on PET-MAD, where later ones have 112."], "adsorption_energy_eV": {"reaction": "CO(g) → CO*", "rev-vdW-DF2": -1.29, "r²SCAN+rVV10": -1.47, "optB88-vdW": -1.23, "RPBE": -0.92, "range": "0.55 eV, 45% of their mean size (0.24 eV without RPBE)", "signs": "agree"}, "formation_energy_eV": {"reaction": "CH4(g) + H2O(g) → CO* + 3 H2(g)", "rev-vdW-DF2": 1.47, "r²SCAN+rVV10": 1.6, "optB88-vdW": 1.4, "RPBE": 1.79, "range": "0.39 eV, 25% of their mean size (0.20 eV without RPBE)", "signs": "agree"}, "desorption": {"about": "Whole, by detailed balance with an ideal gas, assuming that every collision sticks with no barrier, on 15 sites a nm². It may react sooner. The adsorbate's atoms vibrate harmonically on a rigid slab, with imaginary modes and those under 50 cm⁻¹ raised to that, which understates the entropy of what is loosely bound.", "°C": [200, 300, 400], "rev-vdW-DF2_zero_point_change_on_adsorbing_eV": 0.07, "free_energy_of_adsorption_at_10_Pa_eV": {"rev-vdW-DF2": [-0.14, 0.08, 0.31], "r²SCAN+rVV10": [-0.33, -0.1, 0.12], "optB88-vdW": [-0.09, 0.14, 0.36], "RPBE": [0.22, 0.44, 0.67]}, "log10_rate_constant_per_s": {"rev-vdW-DF2": [2.6, 4.9, 6.4], "r²SCAN+rVV10": [0.7, 3.3, 5.0], "optB88-vdW": [3.2, 5.3, 6.8], "RPBE": [6.5, 8.0, 9.1], "range": [5.8, 4.7, 4.1], "range_without_RPBE": [2.5, 2.0, 1.8]}}, "in_rev-vdW-DF2": {"bonded": "C to 1 Ni", "bonds_to_the_slab_Å": {"C1–Ni(s)": [1.77]}, "own_bonds_Å": {"C1–O2": 1.16}, "bader_charge_e": -0.26, "bader_charges_e": {"C1": 0.84, "O2": -1.1}, "work_function_eV": {"clean": 4.89, "with_it": 4.99}, "d_band_centre_of_the_bonded_atoms_when_clean_eV": -1.53, "largest_move_of_a_slab_atom_Å": 0.21, "wavenumbers_cm-1": "53 58 378 384 407 1983", "poses_and_their_eV_above_it_on_the_structures_mesh": [["C to 1 Ni", 0.0], ["C to 2 Ni", 0.19]], "structure_Å": "C1 0.00 0.00 1.80; O2 -0.01 0.00 2.96; Ni(s) 0.01 0.00 0.04"}, "run_times": ["a search for a fragment's poses with the learned potential PET-MAD (66 atoms): 128 s on 16 vCPUs (AMD EPYC).", "relaxations with a learned potential, and not DFT (66 atoms): 7 s on one shared H100.", "rev-vdW-DF2 relaxation of a slab, 4 runs (64 to 66 atoms): 23 to 119 s each on 16 vCPUs (AMD EPYC).", "rev-vdW-DF2 single point on a slab, with a search for lower electronic states, 3 runs (64 to 66 atoms): 11 to 203 s each on 16 vCPUs (AMD EPYC).", "r²SCAN+rVV10 single point on a slab, with a search for lower electronic states, 2 runs (64 to 66 atoms): 71 to 91 s each on 16 vCPUs (AMD EPYC).", "optB88-vdW single point on a slab, with a search for lower electronic states, 2 runs (64 to 66 atoms): 18 to 37 s each on 16 vCPUs (AMD EPYC).", "RPBE single point on a slab, with a search for lower electronic states, 2 runs (64 to 66 atoms): 17 to 30 s each on 16 vCPUs (AMD EPYC).", "rev-vdW-DF2 force constants of an adsorbate by finite differences in the DFT code (66 atoms): 122 s on 16 vCPUs (AMD EPYC)."]}